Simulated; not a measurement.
{"formula": "C28H12F4I2N2", "space_group": "P-1", "property": "electric field gradients and quadrupole couplings", "method": {"name": "r²SCAN+rVV10", "program": "dft", "known_error": "In our tests on 74 crystals, 83 quadrupole couplings of various elements lay typically 10% from the measured ones, and within 25% four times in five, though small ones can be far off."}, "notes": ["The gradients are for atoms at rest. Vzz is the tensor's principal value of largest size. A coupling is the size of eQVzz/h, for the isotope's tabulated quadrupole moment Q (Stone, IAEA, INDC(NDS)-0833, 2021). A site's number counts its element's sites in the structure's order.", "Spin–orbit coupling is left out, which can move the gradients at and beside I. In our tests it moved some heavy elements' by next to nothing, and Bi's in Bi₂Se₃ by over half.", "Our tests had no ²H, and no ¹⁴N in a molecule. Where water or a CH₃, NH₃ or NH₄ group turns, a measured coupling is an average, and can be far smaller."], "caution": "The crystal's structure or ground state is in some doubt; see the notes after the results.", "structure": {"cell": {"a": 3.951, "b": 7.274, "c": 19.932, "alpha": 80.95, "beta": 84.55, "gamma": 82.56}, "sites": [["C", "2i", 0.0154, 0.0348, 0.0287], ["C", "2i", 0.0233, 0.0467, 0.2045], ["C", "2i", 0.0473, 0.0961, 0.0812], ["C", "2i", 0.0949, 0.1579, 0.1426], ["C", "2i", 0.199, 0.2497, 0.2676], ["C", "2i", 0.2249, 0.3319, 0.144], ["C", "2i", 0.2793, 0.377, 0.2088], ["C", "2i", 0.3008, 0.4578, 0.085], ["C", "2i", 0.3451, 0.3698, 0.5502], ["C", "2i", 0.4107, 0.5464, 0.2128], ["C", "2i", 0.4298, 0.6211, 0.0902], ["C", "2i", 0.4147, 0.3358, 0.4834], ["C", "2i", 0.4316, 0.5368, 0.5653], ["C", "2i", 0.4854, 0.6654, 0.1542], ["H", "2i", 0.0754, 0.0862, 0.7943], ["H", "2i", 0.2404, 0.28, 0.3176], ["H", "2i", 0.2528, 0.4251, 0.0358], ["H", "2i", 0.4502, 0.5801, 0.2624], ["H", "2i", 0.4874, 0.7188, 0.045], ["H", "2i", 0.4137, 0.2044, 0.8437], ["N", "2i", 0.074, 0.0916, 0.2653], ["I", "2i", 0.1458, 0.1705, 0.6262], ["F", "2i", 0.3314, 0.1805, 0.4643], ["F", "2i", 0.3699, 0.5785, 0.629]], "relaxed_in": "r²SCAN+rVV10", "starting_structure": "a measured one from the Crystallography Open Database"}, "values": {"sites": {"C1": {"Vzz_1e21_V_per_m2": -1.46, "asymmetry": 0.12}, "C2": {"Vzz_1e21_V_per_m2": 2.58, "asymmetry": 0.67}, "C3": {"Vzz_1e21_V_per_m2": -2.3, "asymmetry": 0.01}, "C4": {"Vzz_1e21_V_per_m2": -1.8, "asymmetry": 0.77}, "C5": {"Vzz_1e21_V_per_m2": 3.47, "asymmetry": 0.48}, "C6": {"Vzz_1e21_V_per_m2": 2.9, "asymmetry": 0.28}, "C7": {"Vzz_1e21_V_per_m2": 2.75, "asymmetry": 0.11}, "C8": {"Vzz_1e21_V_per_m2": 2.69, "asymmetry": 0.27}, "C9": {"Vzz_1e21_V_per_m2": -1.41, "asymmetry": 0.23}, "C10": {"Vzz_1e21_V_per_m2": 3.25, "asymmetry": 0.24}, "C11": {"Vzz_1e21_V_per_m2": 3.47, "asymmetry": 0.1}, "C12": {"Vzz_1e21_V_per_m2": 3.88, "asymmetry": 0.59}, "C13": {"Vzz_1e21_V_per_m2": 4.26, "asymmetry": 0.51}, "C14": {"Vzz_1e21_V_per_m2": 3.03, "asymmetry": 0.17}, "H1": {"Vzz_1e21_V_per_m2": 2.83, "asymmetry": 0.09, "isotope": "2H", "quadrupole_coupling_size_MHz": 0.196, "highest_NQR_line_MHz": 0.151}, "H2": {"Vzz_1e21_V_per_m2": 2.76, "asymmetry": 0.07, "isotope": "2H", "quadrupole_coupling_size_MHz": 0.191, "highest_NQR_line_MHz": 0.146}, "H3": {"Vzz_1e21_V_per_m2": 2.88, "asymmetry": 0.06, "isotope": "2H", "quadrupole_coupling_size_MHz": 0.199, "highest_NQR_line_MHz": 0.152}, "H4": {"Vzz_1e21_V_per_m2": 2.8, "asymmetry": 0.07, "isotope": "2H", "quadrupole_coupling_size_MHz": 0.194, "highest_NQR_line_MHz": 0.148}, "H5": {"Vzz_1e21_V_per_m2": 2.86, "asymmetry": 0.05, "isotope": "2H", "quadrupole_coupling_size_MHz": 0.198, "highest_NQR_line_MHz": 0.151}, "H6": {"Vzz_1e21_V_per_m2": 2.93, "asymmetry": 0.06, "isotope": "2H", "quadrupole_coupling_size_MHz": 0.202, "highest_NQR_line_MHz": 0.154}, "N": {"Vzz_1e21_V_per_m2": -8.85, "asymmetry": 0.28, "isotope": "14N", "quadrupole_coupling_size_MHz": 4.37, "highest_NQR_line_MHz": 3.58}, "I": {"Vzz_1e21_V_per_m2": 132, "asymmetry": 0.05, "Vzz_axis": "towards a neighbouring C", "isotope": "127I", "quadrupole_coupling_size_MHz": 2195, "highest_NQR_line_MHz": 658}, "F1": {"Vzz_1e21_V_per_m2": 28.5, "asymmetry": 0.15}, "F2": {"Vzz_1e21_V_per_m2": 28.0, "asymmetry": 0.15}}}, "ground_state": {"method": "r²SCAN+rVV10", "program": "dft", "energy_above_hull_meV_per_atom": 401, "magnetic_order": "none"}, "notes_on_the_results": {"notes": ["By Löwdin's projections, I's p orbital along the axis of Vzz holds 0.98 electrons, and the two across it 1.94 each on average. These counts move charge from anions to cations, so they compare only between sites with like neighbours, and to about 0.03 electron. In our tests such counts followed large changes of a gradient, but not always those of about 10%.", "The remaining notes are on the crystal's structure and ground state.", "Its volume ends 7% smaller than in the measured structure from which it began. The calculation leaves out thermal and zero-point expansion.", "In our tests on crystals of molecules, so narrow a gap in r²SCAN+rVV10 was typically 25 to 40% narrower than HSE06's, which may itself be too narrow."]}, "run_times": {"this_property": ["r²SCAN+rVV10 single point with electric field gradients (48 atoms, 80 k-points): 25 s on 16 vCPUs (AMD EPYC).", "r²SCAN+rVV10 single point (48 atoms, 80 k-points): 32 s on 16 vCPUs (AMD EPYC).", "Together these used 15 vCPU-minutes."]}}